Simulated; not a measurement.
{"formula": "Hf2VAl3", "space_group": "R-3m", "property": "magnetocrystalline anisotropy and orbital moments", "method": {"name": "r²SCAN with spin–orbit coupling, in the projected form, by second variation, summed by tetrahedra", "program": "dft", "known_error": "On 20 ferromagnetic metals in our tests, given their measured structures and orders, it had the measured easy direction for 16 and the anisotropy constant within a factor of two for 10, but another order can reverse its sign. r²SCAN has no unique form for spins that can tilt. On 60 random magnets with small cells, in the DFT code but with smearing, older PAW data and coarser k-meshes, the spin–orbit part in its multicollinear form, which we trust less, differed from the projected form's by a median of 21%, and had the other sign for 6. In the projected form, second variation came within 10% of self-consistent runs for 56 of the 58 of those that had both."}, "notes": ["In the calculated order, spins are opposed in half of the V–V pairs at 5.28 Å and in all at 7.47 Å. The real crystal's pattern can be another.", "With so heavy an element, second variation can be a third off a self-consistent result.", "The anisotropy is for 0 K, and includes the dipolar energy. We haven't tested the orbital moments against measurements.", "The remaining notes are on the crystal's structure and ground state.", "r²SCAN can give a metal moments that are too large, or that the real one lacks, and can choose the wrong order."], "structure": {"cell": {"a": 5.273, "c": 12.962}, "sites": [["Hf", "6c", 0, 0, 0.3723], ["V", "3a", 0, 0, 0], ["Al", "9d", 0.5, 0, 0.5]], "relaxed_in": "r²SCAN", "starting_structure": "a calculated one, made by putting other elements into a structure from the Materials Project or the Crystallography Open Database and relaxing it with the learned potential PET-OMat"}, "values": {"anisotropy_constant_MJ_per_m3": 0.83, "anisotropy_energy_meV_per_magnetic_atom": 0.54, "easy_axis": "c", "direction_is_clear_of_the_k_point_error": true, "orbital_moments_μB": {"spins along c": {"Hf": -0.05, "V": -0.111}, "spins along a": {"Hf": -0.045, "V": -0.07}}}, "ground_state": {"method": "r²SCAN", "program": "dft", "energy_above_hull_meV_per_atom": 0, "magnetic_order": "antiferromagnetic"}, "notes_on_the_results": {"notes": ["Spin–orbit coupling is added to the collinear state by second variation. In r²SCAN the spin moments within atomic spheres are Hf ±0.31, V ±1.91 μB. The magnetic atoms are taken to be those of V.", "The easy axis is c. Spins at right angles to it, along a, cost 0.54 meV per magnetic atom more, so K = 0.83 MJ/m³, to within about 0.06 from the k-points and how they are summed.", "In meV per magnetic atom, the energy along a less that along c is made of +0.60 from spin–orbit coupling in second variation with smearing, −0.07 from removing the smearing and +0.01 from the dipolar fields between the atoms (without a sample's shape). Half the change in each element's spin–orbit energy is Hf +0.31, V +0.20, Al +0.03. That splits what two elements cause together equally between them, and would add up to the first part if second order were exact.", "Orbital moments are means over a site's atoms, projected on orthogonalised (Löwdin) atomic orbitals, in second variation, and positive where parallel to the atom's spin.", "The dipolar part is summed over the spin density of the run without spin–orbit coupling. It leaves out each atom's field on itself, taking an atom to be all the points that lie nearest to it.", "In its projected form, r²SCAN sees the spin density only along the direction that is being tested, so a tilt of the spins away from that direction has no exchange field.", "The finest k-mesh has 1,568 points. The directions' energies are summed on it by tetrahedra, which have no smearing but converge more slowly with the k-mesh. The density, the spin and orbital moments and the elements' shares have a Gaussian smearing of 0.1 eV. The PAW data and the cutoff, of 429 eV, are the defaults of the DFT code."]}, "run_times": {"this_property": ["r²SCAN single point (12 atoms, 196 k-points, spin-polarised): 12 s on 4 vCPUs (Intel Xeon).", "NumPy and SciPy, dipolar sum over the spin density: 4 s on 4 vCPUs (Intel Xeon).", "r²SCAN single point with force-theorem magnetic anisotropy, continued from the converged state (12 atoms, 196 k-points, 1,568-point k-mesh for the non-self-consistent bands, spin-polarised): 2.8 min on 4 vCPUs (Intel Xeon).", "Together these used 12 vCPU-minutes."]}}